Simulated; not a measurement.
{"title": "the dangling bond of (*Ge)₂(*SiH)Ge• taking Cl from CH₃Cl, on Si₀.₅Ge₀.₅(100)-(2×1), with one H on each dimer atom", "sort": "a dangling bond's halogenation", "process": "chemical etching, by neutral molecules or atoms in a vacuum, with no ions, light or solvent", "equation": "(*Ge)₂(*SiH)Ge• + CH₃Cl(g) → (*Ge)₂(*SiH)GeCl + CH₃(g)", "notation": "A star marks an atom that is bound to the rest of the solid, a dot a dangling bond, and (g) one molecule or atom in the gas.", "surface": "Si₀.₅Ge₀.₅(100)-(2×1), with one H on each dimer atom. On the reacting Ge atom, H was taken off, which leaves a dangling bond.", "molecules": ["CH₃Cl, chloromethane"], "series": [{"series": "A dangling bond takes a halogen from a molecule (the surface: Si₀.₅Ge₀.₅(100)-(2×1), with one H on each dimer atom; the site: 1; the atom's end groups: none; the atom's bonds to the solid: 3)", "what_changes": "the etchant", "here": "CH₃Cl"}, {"series": "A dangling bond takes a halogen from a molecule (the etchant: CH₃Cl; the atom's end groups: none; the atom's bonds to the solid: 3)", "what_changes": "the surface and its site", "here": "Si₀.₅Ge₀.₅(100)-(2×1), with one H on each dimer atom; site 1; (*Ge)₂(*SiH)Ge"}], "method": {"slab": "The slab was cut from the bulk crystal, with 7 atomic layers and an H-capped back. The lowest 2 layers and their H are held. For this record DFT relaxed all but the 32 held atoms of the slab's 79 (Ge₂₈Si₂₈H₂₃), in a periodic cell of 11.07 by 11.07 Å at 90° (1.22 nm²) that is 27.5 Å high. The cell's sides and the held atoms' places were set beforehand, with our DFT code, another plane-wave PAW code.", "dft": "Plane-wave PAW DFT in VASP 6.6.1, with a cutoff of 500 eV, a 2×2 mesh of k-points shifted from Γ by 0.5 and 0.5 of a step, Gaussian smearing of 0.01 eV and a dipole correction. Each gas is one molecule in a box, at the same cutoff. The PAW datasets are VASP's C_GW_new, Cl_h, Ge_GW, Ge_d, H_GW and Si, whose projectors are applied in real space on slabs. Of an element's two, the one with the d shell as valence is for its atoms in the bonds that the search named, those that leave, those bound to N, O or F before the step, and a gas's. Structures were converged on r²SCAN+rVV10's own forces, to 0.03 eV/Å unless a doubt says otherwise, by our optimiser, in which a learned potential only chooses the next point. Each energy is then a single point from a fresh start, with its total moment held at a whole number. Where a closed shell on a slab had orbitals that polarise easily, or a narrow gap, a start with opposed moments was tried too, and a triplet if that won, if the gap was narrow or, in r²SCAN+rVV10, if one atom had filled and empty levels close together. A molecule with a small gap was tried at other total moments. Other methods began from r²SCAN+rVV10's moments, and on a slab kept an open shell's total. The lowest state is given, and that search can miss a lower one. The values in HSE06-D3(BJ), rev-vdW-DF2 and RPBE are such single points on r²SCAN+rVV10's structures, and not those methods' own minima or saddles. RPBE has no dispersion term, so can put a state that dispersion binds, as it does a large adsorbed molecule, far too high. Short launches in RPBE start each run, seed its spins, and print the charges of r²SCAN+rVV10's orbitals, which they then hold still. Their energies and forces, of which VASP can warn, aren't used. HSE06's exact exchange is on VASP's coarser grid (PRECFOCK = Fast), which by an estimate puts about 1% of such cases off by 0.02 to 0.05 eV, or over 10% of a small value.", "search": "Paths were searched with the potential PET-MAD (PET-MAD-S 1.6, learned from r²SCAN without spin), with D3(BJ) added. From 1 choice of reacting atoms it relaxed 112 poses with the bonds half made, tried to climb from 17 of them to saddles, and drove the bonds from 10 other starts, and found 7 paths, repeats included. One of the lowest paths was then tried in DFT. Each saddle has a negative curvature in DFT, and was followed down on both sides. A lower path, or another reaction altogether, may exist. Any barrier between the gas and the path's start wasn't searched for in DFT. Beside those counts, a second search from 40 new starts, with another learned potential, offered DFT one further path. The path that is given came from it. The lowest product was also sought by a second search, from new starts.", "clusters": "A value “on a cluster” is the slab's in HSE06-D3(BJ), plus the named method's less HSE06-D3(BJ)'s on CH12ClGe3Si, which is cut from each structure around the reacting atoms, with H on its 8 cut bonds. A gas is its own cluster. Those runs are PySCF's, all-electron and scalar-relativistic (X2C), with density fitting and no counterpoise correction. The functionals are in x2c-TZVPPall with added diffuse functions, and the VV10 and rVV10 terms are evaluated on densities that were converged without them. CCSD(T) is on restricted Hartree–Fock orbitals in x2c-TZVPPall, with a frozen core, and without the empty natural orbitals that MP2 and HSE06 hardly fill. MP2 adds those orbitals and the step to x2c-QZVPPall with diffuse functions, without extrapolating. Whatever the cluster leaves out, such as most of a molecule's binding by dispersion, stays the hybrid's. As a test of the cut, the change from r²SCAN+rVV10 to HSE06-D3(BJ) in the barrier differs by 0.03 eV between cluster and slab, or 7% of that value. In six steps of deposition, ωB97M-V's values on a cluster lay a mean 0.07 eV (6%) from its values on the whole slab in our DFT code, mostly binding more, and 0.19 eV (25%) for one adsorption.", "zero_point_terms": "They are harmonic, from the vibrations of 10 atoms at and around the reacting bonds, with all the others held. DFT's are from central differences of 0.03 Å, which soften the turning of an X–H, so that a free H₂'s or HF's reads up to about 200i cm⁻¹. "}, "known_errors": ["For five abstractions of H from silanes and germane by H or Br atoms in the gas, whose measured activation energies are 0.03 to 0.22 eV, r²SCAN+rVV10 and HSE06-D3(BJ) gave no barrier, and CCSD(T) on r²SCAN+rVV10's paths was 67% too low, so all missed our mark. These checks, and any counts of repeated searches, are from calculations in our DFT code, another code. The quickest 26 of 28 steps that were searched afresh in both codes had the same sort of outcome, though in one a search found only a part of the path. Their r²SCAN+rVV10 barriers and other energies differed by a mean 0.018 eV (under 2%), and by at most 0.05 eV but for two reaction energies (0.13 and 0.28 eV), whose searches probably found different products. The other 2 weren't compared.", "In a random 44 steps with a whole barrier, a harder search from another seed moved that by a mean 0.04 eV (3%), and lowered no highest saddle by over 0.05 eV, but in two it found only a barrier 0.3 or 0.5 eV (5 or 48%) higher. Of eight with a partial or stray path, it lowered one by 1.05 eV (75% of those barriers' mean). Of 11 with no barrier, it gave a saddle in one. ", "Energies are electronic ones, extrapolated to no smearing, with no zero-point, thermal or entropy terms and no spin–orbit coupling. They hold for this slab and coverage, and the slab's size wasn't varied for this case."], "doubts": ["Semilocal DFT spreads an unpaired electron too widely, which usually lowers a radical's barriers, and can remove them.", "The alloy is one random arrangement, with each layer half Ge and every dimer Si–Ge, whereas Ge gathers at a real face."], "reacting_bonds": {"mechanism_searched": "The reacting Ge atom takes Cl from the molecule, whose rest leaves as a radical. Its taking H instead wasn't searched, and may be easier.", "site_and_mechanism": "directly", "bonds_to_form": ["Ge52–Cl84"], "bonds_to_break": ["Cl84–C80"]}, "outcome": "One saddle was found on the path.", "values": [{"quantity": "barrier", "definition": "The energy of the saddle less that of the path's start.", "eV": {"r²SCAN+rVV10": 0.46, "CCSD(T) on a cluster": 0.79, "HSE06-D3(BJ)": 0.64, "rev-vdW-DF2": 0.45, "RPBE": 0.32, "ωB97M-V on a cluster": 0.86}, "agreement": "The slab's 3 methods with dispersion span 0.19 eV, or 41% of r²SCAN+rVV10's value.", "zero_point_term_to_add_eV": {"r²SCAN+rVV10": -0.08}}, {"quantity": "saddle's energy from the gas", "definition": "The energy of the saddle less that of the reactants apart. It's negative where the saddle lies below the gas's level.", "eV": {"r²SCAN+rVV10": 0.21, "CCSD(T) on a cluster": 0.52, "HSE06-D3(BJ)": 0.35, "rev-vdW-DF2": 0.2, "RPBE": 0.51, "ωB97M-V on a cluster": 0.58}, "agreement": "The slab's 3 methods with dispersion agree on the sign, and span 0.15 eV, or 71% of r²SCAN+rVV10's value. RPBE, without dispersion, has the same sign as r²SCAN+rVV10.", "zero_point_term_to_add_eV": {"r²SCAN+rVV10": -0.07}}, {"quantity": "reverse barrier", "definition": "The energy of the saddle less that of the path's end.", "eV": {"r²SCAN+rVV10": 0.41, "CCSD(T) on a cluster": 0.64, "HSE06-D3(BJ)": 0.44, "rev-vdW-DF2": 0.16, "RPBE": 0.29, "ωB97M-V on a cluster": 0.65}, "agreement": "The slab's 3 methods with dispersion span 0.28 eV, or 68% of r²SCAN+rVV10's value.", "zero_point_term_to_add_eV": {"r²SCAN+rVV10": 0.1}}, {"quantity": "largest rise", "definition": "Each method's own largest rise from one state to a later one, between the reactants and the products, among the states that it calculated. In r²SCAN+rVV10 it's from the path's start to the saddle.", "eV": {"r²SCAN+rVV10": 0.46, "CCSD(T) on a cluster": 0.79, "HSE06-D3(BJ)": 0.64, "rev-vdW-DF2": 0.45, "RPBE": 0.51, "ωB97M-V on a cluster": 0.86}, "agreement": "The slab's 3 methods with dispersion span 0.19 eV, or 41% of r²SCAN+rVV10's value.", "zero_point_term_to_add_eV": {"r²SCAN+rVV10": -0.08}}, {"quantity": "adsorption energy", "definition": "The energy of the path's start less that of the reactants apart. It's negative where the gas binds, before it reacts. Only places near the reacting sites were searched.", "eV": {"r²SCAN+rVV10": -0.25, "CCSD(T) on a cluster": -0.27, "HSE06-D3(BJ)": -0.29, "rev-vdW-DF2": -0.25, "RPBE": 0.19, "ωB97M-V on a cluster": -0.28}, "agreement": "The slab's 3 methods with dispersion agree on the sign, and span 0.04 eV, or 16% of r²SCAN+rVV10's value. RPBE, without dispersion, has the opposite sign to r²SCAN+rVV10.", "zero_point_term_to_add_eV": {"r²SCAN+rVV10": 0.01}}, {"quantity": "reaction energy", "definition": "The energy of the products apart less that of the reactants apart. It's negative where the step releases energy. The surface after was relaxed from this path's end, and may not be in its lowest form.", "eV": {"r²SCAN+rVV10": -0.15, "CCSD(T) on a cluster": -0.08, "HSE06-D3(BJ)": -0.03, "rev-vdW-DF2": 0.1, "RPBE": 0.18, "ωB97M-V on a cluster": -0.01}, "agreement": "The slab's 3 methods with dispersion disagree on the sign, and span 0.25 eV, or 167% of r²SCAN+rVV10's value. RPBE, without dispersion, has the opposite sign to r²SCAN+rVV10.", "zero_point_term_to_add_eV": {"r²SCAN+rVV10": -0.18}}, {"quantity": "reaction energy before anything leaves", "definition": "The energy of the path's end less that of the reactants apart.", "eV": {"r²SCAN+rVV10": -0.2, "CCSD(T) on a cluster": -0.13, "HSE06-D3(BJ)": -0.09, "rev-vdW-DF2": 0.03, "RPBE": 0.23, "ωB97M-V on a cluster": -0.06}, "agreement": "The slab's 3 methods with dispersion lie on both sides of zero, and span 0.23 eV, or 115% of r²SCAN+rVV10's value. RPBE, without dispersion, has the opposite sign to r²SCAN+rVV10.", "zero_point_term_to_add_eV": {"r²SCAN+rVV10": -0.17}}, {"quantity": "desorption energy of what leaves", "definition": "The energy of the products apart less that of the path's end. It includes the surface's relaxation afterwards, and no barrier to it was searched for.", "eV": {"r²SCAN+rVV10": 0.05, "CCSD(T) on a cluster": 0.05, "HSE06-D3(BJ)": 0.06, "rev-vdW-DF2": 0.07, "RPBE": -0.04, "ωB97M-V on a cluster": 0.05}, "agreement": "The slab's 3 methods with dispersion agree on the sign, and span 0.02 eV. RPBE, without dispersion, has the opposite sign to r²SCAN+rVV10.", "zero_point_term_to_add_eV": {"r²SCAN+rVV10": -0.01}}], "rate_constants": {"about": "log₁₀ of rates in s⁻¹ over one saddle at one site, by harmonic transition-state theory. Each takes its method's energies, and r²SCAN+rVV10's quantum vibrations of the atoms that the zero-point terms cover, with those under 50 cm⁻¹ raised to that. The spread is that of the methods with dispersion. It isn't the whole error, since tunnelling, other paths, anharmonic motion and the other atoms' entropy are left out. None is given where a barrier is too low for the theory, or from a molecule that the method binds by under 3kT. They haven't been checked against measurements, and aren't rates of growth or etching.", "tables": [{"of": "From the gas over the saddle. It's for a free site and an ideal gas at 1 Torr, and holds while adsorbed molecules mostly desorb again. None is given where they would mostly fill the site.", "rates": [{"celsius": 25, "log10_per_second": {"r²SCAN+rVV10": 0.2, "CCSD(T) on a cluster": -5.0, "HSE06-D3(BJ)": -2.2, "rev-vdW-DF2": 0.4, "RPBE": -4.9, "ωB97M-V on a cluster": -6.1}, "spread_in_decades": 6.5}, {"celsius": 250, "log10_per_second": {"r²SCAN+rVV10": 1.8, "CCSD(T) on a cluster": -1.2, "HSE06-D3(BJ)": 0.4, "rev-vdW-DF2": 1.9, "RPBE": -1.2, "ωB97M-V on a cluster": -1.8}, "spread_in_decades": 3.7}, {"celsius": 600, "log10_per_second": {"r²SCAN+rVV10": 2.9, "CCSD(T) on a cluster": 1.1, "HSE06-D3(BJ)": 2.0, "rev-vdW-DF2": 2.9, "RPBE": 1.1, "ωB97M-V on a cluster": 0.7}, "spread_in_decades": 2.2}]}, {"of": "From the path's start over the saddle. The molecule can desorb instead, so this doesn't rank gases by how readily they react.", "rates": [{"celsius": 25, "log10_per_second": {"r²SCAN+rVV10": 6.0, "CCSD(T) on a cluster": 0.4, "HSE06-D3(BJ)": 2.9, "rev-vdW-DF2": 6.2, "RPBE": null, "ωB97M-V on a cluster": -0.8}, "spread_in_decades": 7.0}, {"celsius": 250, "log10_per_second": {"r²SCAN+rVV10": 8.9, "CCSD(T) on a cluster": 5.8, "HSE06-D3(BJ)": 7.2, "rev-vdW-DF2": 9.0, "RPBE": null, "ωB97M-V on a cluster": 5.1}, "spread_in_decades": 3.9}, {"celsius": 600, "log10_per_second": {"r²SCAN+rVV10": 10.6, "CCSD(T) on a cluster": 8.7, "HSE06-D3(BJ)": 9.5, "rev-vdW-DF2": 10.6, "RPBE": null, "ωB97M-V on a cluster": 8.2}, "spread_in_decades": 2.4}]}]}, "notes": ["A separate search over sites and conformers found no product of this equation alone that lies more than 0.05 eV below this path's."], "states": {"about": "All of these are r²SCAN+rVV10's, unless a key names another method. An atom's number is its place in the cell, and a bonded neighbour is any atom within about 1.3 times the sum of the covalent radii, which at a saddle can be a mere contact. Energies count from the surface before the step, with any arriving gas far away. An imaginary wavenumber is from DFT's curvature along a direction that the optimiser's model gave, so its size is roughly a lower limit. Stiff vibrations are the harmonic ones above 1300 cm⁻¹, of the atoms around the reacting bonds alone. An atom's moment is that within its Voronoi cell. A slab's gap and edges are those of the whole thin slab at its k-points, surface states and underside included, so they aren't the material's own. Those points omit Γ, so they can overstate even the slab's gap, and serve only to compare states. Where a molecule has no bound empty level, its LUMO is a state of its box. The dipole is the whole cell's, and is positive where its positive end is on top. Bader's charges are left out where their basins were doubtful, and on a slab with covalent bonds between like atoms, where their signs can mislead. Hirshfeld's are on another scale, and are usually several times smaller. ", "in_order": [{"state": "the surface before the step", "is": "a minimum", "stiff_vibrations_per_cm": [2156], "bonded_neighbours_Å": {"Ge52": "Ge44 2.45, Ge45 2.45, Si49 2.46"}, "hirshfeld_charges_e": {"Ge52": 0.01}, "moments_muB": {"cell": 1.0, "Ge52": 0.59}, "gap_eV": {"r²SCAN+rVV10": 0.89, "HSE06-D3(BJ)": 1.24}, "band_edges_from_the_vacuum_eV": {"r²SCAN+rVV10": {"highest_filled": -4.99, "lowest_empty": -4.1}, "HSE06-D3(BJ)": {"highest_filled": -5.15, "lowest_empty": -3.92}}, "dipole_e_Å": -0.01}, {"state": "the arriving gas", "is": "a molecule of CH₃Cl", "lengths_Å": {"Cl84–C80": 1.78}, "stiff_vibrations_per_cm": [1367, 1470, 1471, 3061, 3165, 3166], "bonded_neighbours_Å": {"C80": "H81 1.09, H82 1.09, H83 1.09, Cl84 1.78", "Cl84": "C80 1.78"}, "hirshfeld_charges_e": {"C80": -0.07, "Cl84": -0.09}, "homo_lumo_gap_eV": {"r²SCAN+rVV10": 7.01, "HSE06-D3(BJ)": 7.53}}, {"state": "the path's start", "is": "a minimum", "energy_eV": -0.25, "lengths_Å": {"Ge52–Cl84": 3.62, "Cl84–C80": 1.79}, "stiff_vibrations_per_cm": [1356, 1458, 1461, 2156, 3057, 3159, 3164], "bonded_neighbours_Å": {"Ge52": "Ge44 2.45, Ge45 2.46, Si49 2.46", "C80": "H82 1.09, H83 1.09, H81 1.09, Cl84 1.79", "Cl84": "C80 1.79"}, "hirshfeld_charges_e": {"Ge52": 0.01, "C80": -0.07, "Cl84": -0.02}, "moments_muB": {"cell": 1.0, "Ge52": 0.57}, "gap_eV": {"r²SCAN+rVV10": 0.88, "HSE06-D3(BJ)": 1.23}, "dipole_e_Å": 0.25}, {"state": "the saddle", "is": "a saddle", "energy_eV": 0.21, "lengths_Å": {"Ge52–Cl84": 2.43, "Cl84–C80": 2.14}, "angles_deg": {"C80–Cl84–Ge52": 172}, "imaginary_wavenumber_per_cm": 348, "stiff_vibrations_per_cm": [1414, 1418, 2161, 3091, 3251, 3253], "bonded_neighbours_Å": {"Ge52": "Cl84 2.43, Ge44 2.44, Ge45 2.45, Si49 2.47", "C80": "H82 1.08, H83 1.08, H81 1.08, Cl84 2.14", "Cl84": "C80 2.14, Ge52 2.43"}, "hirshfeld_charges_e": {"Ge52": 0.06, "C80": -0.09, "Cl84": -0.1}, "moments_muB": {"cell": 1.0, "C80": 0.38, "Ge52": 0.27}, "gap_eV": {"r²SCAN+rVV10": 1.06, "HSE06-D3(BJ)": 1.35}, "dipole_e_Å": 0.13}, {"state": "the path's end", "is": "a minimum", "energy_eV": -0.2, "lengths_Å": {"Ge52–Cl84": 2.19, "Cl84–C80": 3.25}, "stiff_vibrations_per_cm": [1389, 1390, 2168, 3097, 3281, 3283], "bonded_neighbours_Å": {"Ge52": "Cl84 2.19, Ge44 2.44, Ge45 2.45, Si49 2.46", "C80": "H82 1.08, H83 1.08, H81 1.08", "Cl84": "Ge52 2.19"}, "hirshfeld_charges_e": {"Ge52": 0.1, "C80": -0.12, "Cl84": -0.15}, "moments_muB": {"cell": 1.0, "C80": 0.72}, "gap_eV": {"r²SCAN+rVV10": 1.66, "HSE06-D3(BJ)": 2.05}, "dipole_e_Å": -0.22}, {"state": "the surface after the step", "is": "a minimum", "lengths_Å": {"Ge52–Cl84": 2.19}, "stiff_vibrations_per_cm": [2170], "bonded_neighbours_Å": {"Ge52": "Cl84 2.19, Ge44 2.44, Ge45 2.45, Si49 2.46", "Cl84": "Ge52 2.19"}, "hirshfeld_charges_e": {"Ge52": 0.1, "Cl84": -0.17}, "gap_eV": {"r²SCAN+rVV10": 1.66, "HSE06-D3(BJ)": 2.05}, "band_edges_from_the_vacuum_eV": {"r²SCAN+rVV10": {"highest_filled": -5.39, "lowest_empty": -3.72}, "HSE06-D3(BJ)": {"highest_filled": -5.59, "lowest_empty": -3.54}}, "dipole_e_Å": -0.22}, {"state": "the leaving gas", "is": "a molecule of CH₃", "stiff_vibrations_per_cm": [1394, 1396, 3105, 3289, 3291], "bonded_neighbours_Å": {"C80": "H83 1.08, H82 1.08, H81 1.08"}, "hirshfeld_charges_e": {"C80": -0.12}, "moments_muB": {"molecule": 1.0, "C80": 0.74}, "homo_lumo_gap_eV": {"r²SCAN+rVV10": 3.83, "HSE06-D3(BJ)": 4.4}}]}, "structures": {"about": "Positions in Å of the reacting groups and the atoms that hold them, with the vacuum along +z. The minima and saddles are r²SCAN+rVV10's. The slab is periodic in its plane, so two bonded atoms may be printed a cell apart.", "the path's start": "Ge44 6.83 1.43 13.96; Ge45 9.64 4.22 13.86; Si49 6.05 5.10 15.11; Ge52 7.77 3.33 15.19; C80 9.20 -0.66 18.39; H81 9.76 -1.44 17.88; H82 9.87 -0.04 18.98; H83 8.42 -1.10 19.02; Cl84 8.41 0.37 17.16", "the saddle": "Ge44 6.83 1.42 13.93; Ge45 9.65 4.23 13.85; Si49 6.06 5.08 15.13; Ge52 7.78 3.31 15.14; C80 9.34 1.52 19.03; H81 9.47 0.51 18.67; H82 10.25 2.08 19.22; H83 8.54 1.66 19.75; Cl84 8.56 2.49 17.30", "the path's end": "Ge44 6.81 1.41 13.93; Ge45 9.66 4.25 13.85; Si49 6.05 5.10 15.13; Ge52 7.76 3.34 15.09; C80 9.85 1.05 19.41; H81 9.55 0.08 19.06; H82 10.76 1.50 19.05; H83 9.20 1.61 20.07; Cl84 8.35 2.83 17.14"}, "run_times": ["search for the step's paths with the learned potential PET-MAD and D3(BJ) (84 atoms): 2,186 s on 16 vCPUs (AMD EPYC).", "starts for a second search with the learned potential PET-MAD and D3(BJ) (84 atoms): 207 s on 8 vCPUs (AMD EPYC).", "searches for saddles and their ends with a learned potential, and not DFT (84 atoms): 34 s on one shared H100.", "single points on a second search's paths with the learned potential PET-MAD and D3(BJ) (84 atoms): 43 s on 4 vCPUs (Intel Xeon).", "search for the lowest product with the learned potential PET-MAD and D3(BJ) (84 atoms): 119 s on 16 vCPUs (AMD EPYC).", "first guesses at the step's saddles with the learned potential PET-MAD and D3(BJ) (84 atoms): 402 s on 16 vCPUs (AMD EPYC).", "relaxations with a learned potential, and not DFT (80 atoms): 4 s on one shared H100.", "checks of the proposed structures with the learned potential PET-MAD and D3(BJ) (84 atoms): 30 s on 8 vCPUs (Intel Xeon).", "single points of a molecule or a capped cluster in HSE06-D3(BJ), ωB97M-V, r²SCAN+rVV10, in a triple-zeta basis, in PySCF, 7 runs (4 to 18 atoms): 18 to 435 s each on 8 vCPUs (AMD EPYC, Intel Xeon).", "CCSD(T) of a molecule or a capped cluster in a triple-zeta basis, with MP2 in a quadruple-zeta one, in PySCF, 2 runs (13 to 14 atoms): 382 to 1,376 s each on 16 vCPUs (AMD EPYC).", "CCSD(T) of a molecule or a capped cluster in a triple-zeta basis, with MP2 in a quadruple-zeta one, in PySCF, 2 runs (4 to 5 atoms): 11 to 16 s each on 8 vCPUs (Intel Xeon).", "CCSD(T) of a molecule or a capped cluster in a triple-zeta basis, with MP2 in a quadruple-zeta one, in PySCF, in which at least one calculation stopped for want of memory, 3 runs (18 atoms): 198 to 312 s each on 16 vCPUs (AMD EPYC, Intel Xeon).", "CCSD(T) of a molecule or a capped cluster in a triple-zeta basis, with MP2 in a quadruple-zeta one, in PySCF, 3 runs (18 atoms): 2,953 to 3,766 s each on 32 vCPUs (AMD EPYC, Intel Xeon)."]}